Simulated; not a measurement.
{"formula": "AgGaSiO4", "space_group": "I-4", "property": "electric field gradients and quadrupole couplings", "method": {"name": "r²SCAN", "program": "dft", "known_error": "In our tests on 74 crystals, 83 quadrupole couplings of various elements lay typically 10% from the measured ones, and within 25% four times in five, though small ones can be far off."}, "notes": ["The gradients are for atoms at rest. Vzz is the tensor's principal value of largest size. A coupling is the size of eQVzz/h, for the isotope's tabulated quadrupole moment Q (Stone, IAEA, INDC(NDS)-0833, 2021).", "The remaining notes are on the crystal's structure and ground state.", "r²SCAN puts Cu's and Ag's filled d levels too high, so such a compound's gap is typically 0.8 to 1.5 eV too narrow, and can close."], "structure": {"cell": {"a": 5.064, "c": 7.623}, "sites": [["Ag", "2a", 0, 0, 0], ["Ga", "2b", 0, 0, 0.5], ["Si", "2c", 0, 0.5, 0.25], ["O", "8g", 0.1366, 0.2705, 0.369]], "relaxed_in": "r²SCAN", "starting_structure": "a calculated one from the Alexandria database"}, "values": {"sites": {"Ag": {"Vzz_1e21_V_per_m2": 6.58, "asymmetry": 0.0}, "Ga": {"Vzz_1e21_V_per_m2": 1.38, "asymmetry": 0.0, "Vzz_axis": "along c", "isotope": "69Ga", "quadrupole_coupling_size_MHz": 5.71, "highest_NQR_line_MHz": 2.85}, "Si": {"Vzz_1e21_V_per_m2": 0.069, "asymmetry": 0.0}, "O": {"Vzz_1e21_V_per_m2": 7.06, "asymmetry": 0.75, "isotope": "17O", "quadrupole_coupling_size_MHz": 4.37, "highest_NQR_line_MHz": 1.2}}}, "ground_state": {"method": "r²SCAN", "program": "dft", "energy_above_hull_meV_per_atom": 48, "magnetic_order": "none"}, "notes_on_the_results": {"notes": ["By Löwdin's projections, Ga's p orbital along the axis of Vzz holds 0.40 electrons, and the two across it 0.41 each on average. These counts move charge from anions to cations, so they compare only between sites with like neighbours, and to about 0.03 electron. In our tests an imbalance of under 0.2 electron followed the gradient poorly."]}, "run_times": {"this_property": ["r²SCAN single point with electric field gradients (7 atoms, 432 k-points): 11 s on 4 vCPUs (AMD EPYC).", "r²SCAN single point (7 atoms, 432 k-points): 12 s on 4 vCPUs (AMD EPYC).", "Together these used 92 vCPU-seconds."]}}